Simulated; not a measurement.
{"formula": "CaRhSi4", "space_group": "C2/m", "property": "plasma frequency and Fermi velocity", "method": {"name": "r²SCAN", "program": "The DFT code and BoltzTraP2 26.3.1", "known_error": "In our tests on 28 metals, its plasma frequencies missed the measured ones by 13% in the median and were mostly too high, most of all in the magnets Fe and FeSn, at 1.7 and 2.6 times the measured."}, "notes": ["BoltzTraP2 interpolated the bands from 280 irreducible k-points. The sums over the Fermi surface are at 300 K, without spin–orbit coupling. The plasma frequency is Drude's, unscreened. All electrons are taken to have one mean free path λ, which isn't calculated. Correlations that make electrons heavier are left out."], "structure": {"cell": {"a": 10.105, "b": 5.762, "c": 8.239, "beta": 117.3}, "sites": [["Ca", "4i", 0.1858, 0, 0.7869], ["Rh", "4i", 0.4636, 0, 0.1947], ["Si", "4g", 0, 0.229, 0], ["Si", "4i", 0.2321, 0, 0.1933], ["Si", "8j", 0.1328, 0.2118, 0.3723]], "relaxed_in": "r²SCAN", "starting_structure": "a calculated one from the Alexandria database"}, "values": {"plasma_frequency_eV": 3.73, "rms_fermi_velocity_1e5_m_per_s": 5.63, "resistivity_times_mean_free_path_1e-16_ohm_m2": 21.0, "lowest_plasma_frequency_eV": 2.86, "highest_plasma_frequency_eV": 4.17, "resistivity_times_mean_free_path_along_best_axis_1e-16_ohm_m2": 16.7, "resistivity_times_mean_free_path_along_worst_axis_1e-16_ohm_m2": 37.8}, "ground_state": {"method": "r²SCAN", "program": "dft", "energy_above_hull_meV_per_atom": 78, "magnetic_order": "none"}, "notes_on_the_results": {"notes": ["The plasma frequency is 4.17 eV at 9° from a, 4.03 along b and 2.86 at 9° from the normal to the ab plane, with a root mean square of 3.73. On their own k-mesh, these sums have 0.30 states per eV and atom at the Fermi level.", "The resistivity times λ is 16.7 × 10⁻¹⁶ Ω m² at 10° from a, 17.7 along b and 37.8 at 10° from the normal to the ab plane, with a harmonic mean of 21.0."]}, "run_times": {"this_property": ["r²SCAN single point with band energies, 3 runs (12 atoms, 240 k-points): from 15 s (bands at 114 k-points) to 15 s (bands at 320 k-points) on 16 vCPUs (AMD EPYC), summing to 45 s.", "BoltzTraP2, band interpolation and Boltzmann transport, 2 runs (12 atoms, 4 bands): 5 s (114 irreducible k-points) and 5 s (280 irreducible k-points) on 4 vCPUs (AMD EPYC).", "Together these used 13 vCPU-minutes."]}}